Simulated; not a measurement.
{"formula": "Ag3NiCl6", "space_group": "R-3", "property": "electric field gradients and quadrupole couplings", "method": {"name": "r²SCAN+U (U = 2.4 eV on Ni)", "program": "our DFT code", "known_error": "In our tests on 74 crystals, none a known magnet or with a U, 83 quadrupole couplings lay typically 10% from the measured ones, but small ones can be far off, and in four salts with nearly degenerate d orbitals Fe's Mössbauer splittings were mostly 1.6 to 3 times too large."}, "notes": ["The gradients are for atoms at rest. Vzz is the tensor's principal value of largest size. A coupling is the size of eQVzz/h, for the isotope's tabulated quadrupole moment Q (Stone, IAEA, INDC(NDS)-0833, 2021). A site's number counts its element's sites in the structure's order.", "The gradients are those of the magnetic state, whose order, uneven filling of the orbitals or slight distortion can give a site a gradient or an asymmetry that the structure's symmetry forbids. Where it makes a site's atoms differ, the largest is given. An NQR line leaves out the hyperfine field of that order, which would split it.", "The remaining notes are on the crystal's structure and ground state.", "r²SCAN+U can choose the wrong magnetic order, or give one to a crystal that really has none."], "caution": "Some of these results are doubtful; see the notes after them.", "values": {"sites": {"Ag": {"Vzz_1e21_V_per_m2": -0.84, "asymmetry": 0.99}, "Ni1": {"Vzz_1e21_V_per_m2": -0.15, "asymmetry": 0.0, "isotope": "61Ni", "quadrupole_coupling_size_MHz": 0.576, "highest_NQR_line_MHz": 0.288}, "Ni2": {"Vzz_1e21_V_per_m2": 0.15, "asymmetry": 0.0, "isotope": "61Ni", "quadrupole_coupling_size_MHz": 0.599, "highest_NQR_line_MHz": 0.299}, "Cl1": {"Vzz_1e21_V_per_m2": -9.61, "asymmetry": 0.52, "Vzz_axis": "at 89° to its shortest bond (to Ni)", "isotope": "35Cl", "quadrupole_coupling_size_MHz": 19.0, "highest_NQR_line_MHz": 9.91}, "Cl2": {"Vzz_1e21_V_per_m2": -9.63, "asymmetry": 0.96, "Vzz_axis": "at 76° to its shortest bond (to Ni)", "isotope": "35Cl", "quadrupole_coupling_size_MHz": 19.0, "highest_NQR_line_MHz": 10.9}}}, "structure": {"cell": {"a": 11.083, "c": 12.538}, "sites": [["Ag", "18f", 0.0458, 0.2811, 0.1981], ["Ni", "3a", 0, 0, 0], ["Ni", "3b", 0, 0, 0.5], ["Cl", "18f", 0.0025, 0.1839, 0.3929], ["Cl", "18f", 0.0126, 0.1803, 0.885]], "relaxed_in": "r²SCAN+U (U = 2.4 eV on Ni)", "starting_structure": "a calculated one from the Alexandria database"}, "ground_state": {"method": "r²SCAN+U", "program": "our DFT code", "energy_above_hull_meV_per_atom": 57, "magnetic_order": "ferromagnetic", "kind_of_order_is_decided_in_this_method": false}, "notes_on_the_results": {"notes": ["By Löwdin's projections, Cl1's p orbital along the axis of Vzz holds 1.94 electrons, and the two across it 1.81 each on average; Cl2's p orbital along the axis of Vzz holds 1.94 electrons, and the two across it 1.81 each on average. These counts move charge from anions to cations, so they compare only between sites with like neighbours, and to about 0.03 electron. In our tests an imbalance of under 0.2 electron followed the gradient poorly.", "The gradient at Ni1 and Ni2 is less sure than the known error says. In our repeats of gradients over 0.3 × 10²¹ V/m² that passed our other checks, our DFT code's and VASP's sizes differed by over a quarter at 17 of 48 sites of Ni and 12 of 44 of Ir, against 4% of all others.", "At Ag, Ni1 and Ni2, a coarser mesh of k-points may change the gradient by up to a quarter, or by 0.04 × 10²¹ V/m² where it is small.", "Where the asymmetry is near 1, Vzz's sign and axis say little.", "The remaining notes are on the crystal's structure and ground state.", "The magnetic order is undecided, since the lowest states are too close to rank with confidence.", "The electrons with a U may settle in several states, and this is the lowest that a search found in this cell.", "The crystal comes out as a metal with its U, which suits insulators: a U favours moments, and an order of charges or orbitals that would open a gap can be missed."]}, "run_times": {"this_property": ["Our DFT code, r²SCAN+U single point with electric field gradients, 2 runs (20 atoms, spin-polarised): 54 s (250 k-points) and 65 s (432 k-points) on 16 vCPUs.", "Our DFT code, r²SCAN+U single point (20 atoms, 250 k-points, spin-polarised): 48 s on 16 vCPUs (AMD EPYC).", "Together these used 45 vCPU-minutes."]}}